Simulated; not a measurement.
{"formula": "K2SnTe3", "space_group": "Cmce", "property": "effective masses", "method": {"name": "r²SCAN+rVV10 without spin–orbit coupling or phonons, as the bare bands' conductivity masses, averaged over each edge's carriers at 300 K", "program": "The DFT code and BoltzTraP2 26.3.1", "known_error": "In our tests against HSE06 with spin–orbit coupling, r²SCAN's mean masses were 8% off for the electrons of 12 semiconductors and 13% off for the holes of nine, which were mostly too light."}, "notes": ["A carrier's mass is the harmonic mean over directions.", "The distance to the next band is the least at one k-point, among the states within 0.1 eV of the edge.", "Spin–orbit coupling on its heavy atoms can change the masses markedly.", "Coordinates of k are in the reciprocal axes of the conventional cell.", "The remaining notes are on the crystal's structure and ground state.", "The gap in r²SCAN+rVV10 is typically 20 to 30% too narrow, by our tests.", "With spin–orbit coupling a gap in r²SCAN+rVV10 is usually too narrow, so it needn't be nearer the real one than the gap without."], "caution": "Some of these results are doubtful; see the notes after them.", "structure": {"cell": {"a": 23.043, "b": 8.608, "c": 8.645}, "sites": [["K", "8d", 0.0775, 0, 0], ["K", "8d", 0.2338, 0, 0], ["Sn", "8d", 0.415, 0, 0], ["Te", "8f", 0, 0.1689, 0.3308], ["Te", "16g", 0.1506, 0.1877, 0.6875]], "relaxed_in": "r²SCAN+rVV10", "starting_structure": "a measured one from the Crystallography Open Database"}, "values": {"electron_mass_mₑ": 0.6, "electron_masses_by_direction_mₑ": {"along c": 0.5, "along b": 0.56, "along a": 0.84}, "electron_density_of_states_mass_mₑ": 0.6, "effective_density_of_conduction_states_at_300_K_per_cm3": 1.2e+19, "conduction_bottom_at": "zone-boundary point k = (1, 0, 0)", "distance_to_the_next_conduction_band_eV": 0.41, "hole_mass_mₑ": 1.5, "hole_masses_by_direction_mₑ": {"along b": 1.0, "along c": 1.1, "along a": 11}, "hole_density_of_states_mass_mₑ": 4.3, "effective_density_of_valence_states_at_300_K_per_cm3": 2.2e+20, "valence_top_at": "near k = (1, 0.11, 0.12)", "distance_to_the_next_valence_band_eV": 0.0}, "ground_state": {"method": "r²SCAN+rVV10", "program": "dft", "energy_above_hull_meV_per_atom": 0, "magnetic_order": "none"}, "notes_on_the_results": {"notes": ["With spin–orbit coupling the valence top is at Γ, so the holes' masses may differ from these.", "The remaining notes are on the crystal's structure and ground state.", "An estimate puts this formula's other structure higher. It rests on a stored DFT result in the DFT code's r²SCAN, shifted by a fit to the scale of the DFT code's r²SCAN+rVV10. Only the shift depends on a structure that a learned potential relaxed.", "The ground state's band edges weren't searched for again with spin–orbit coupling, so its gap with that may be too wide."]}, "run_times": {"this_property": ["r²SCAN+rVV10 single point with band energies, 6 runs (24 atoms, 15 k-points): from 15 s (bands at 18 k-points) to 2.1 min (bands at 320 k-points) on 16 vCPUs (AMD EPYC), summing to 8.0 min.", "r²SCAN+rVV10 single point with band energies (24 atoms, 15 k-points, bands at 1 k-point): 20 s on 4 vCPUs (AMD EPYC).", "BoltzTraP2, band interpolation and Boltzmann transport (24 atoms, 11 bands, 483 irreducible k-points): 12 s on 4 vCPUs (AMD EPYC).", "Together these used 2.2 vCPU-hours."]}}